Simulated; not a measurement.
{"formula": "CsPb2InCl8", "space_group": "P-1", "property": "orbital make-up of the electronic states", "method": {"name": "r²SCAN+rVV10, with Löwdin's projections of the states", "program": "our DFT code", "known_error": "In our tests on 61 crystals, our DFT code and VASP agreed within 0.05 eV on a centre and 1 point on a share nine times in ten, but another choice of orbitals often changes a share by 10 to 60% of itself, and typically moves a centre by 0.1 eV, or by 0.3 for an early metal's d and 0.7 for a metal's p."}, "notes": ["Our DFT code projects the states on free atoms' orbitals, made orthogonal by Löwdin's method, and our own script averages over energy, so counts and shares are approximate.", "A shell's centre is the mean energy of the middle 80% of its filled states, over all its element's atoms, and its marks are the means around their 10% and 90% points. Its count includes its share of the bonds, so a formally empty shell has one too.", "Energies are from the valence-band top, and states are counted down to −17 eV. A shell may have gaps between its marks, so its centre is a mean and needn't be a level. Weight in a distant band can pull a mark far out, and the centre too.", "The shares of the highest filled and the lowest empty state are means over any states that are degenerate with them. Those within 0.3 eV can differ, since a flatter band nearby can outweigh that state.", "The rest of the states lies in shells that aren't named, such as most elements' outer s, or in no orbital, as between the atoms. Most metals' empty p shells aren't projected on, so their neighbours' counts and shares take in part of that weight.", "The empty d shell of Cs isn't projected on, so the other atoms' shares take in part of that weight.", "These states are calculated without spin–orbit coupling, which would split Cs 5p, In 5p and Pb 6p.", "The remaining notes are on the crystal's structure and ground state.", "Without spin–orbit coupling, the gap in r²SCAN+rVV10 of a halide of Tl or Pb is typically about 10% too narrow.", "With spin–orbit coupling a gap in r²SCAN+rVV10 is usually too narrow, so it needn't be nearer the real one than the gap without."], "values": {"filled_shells": {"Cs 5p": {"electrons_per_atom": 6.0, "centre_eV": -6.12, "lower_mark_eV": -6.2, "upper_mark_eV": -5.8}, "Pb 6s": {"electrons_per_atom": 2.0, "centre_eV": -5.83, "lower_mark_eV": -7.2, "upper_mark_eV": -0.5}, "Pb 6p": {"electrons_per_atom": 1.2, "centre_eV": null, "lower_mark_eV": null, "upper_mark_eV": -1.2}, "In 5s": {"electrons_per_atom": 0.8, "centre_eV": -6.33, "lower_mark_eV": -14.6, "upper_mark_eV": -4.6}, "In 5p": {"electrons_per_atom": 1.4, "centre_eV": null, "lower_mark_eV": null, "upper_mark_eV": -2.3}, "Cl 3p": {"electrons_per_atom": 5.5, "centre_eV": -1.56, "lower_mark_eV": -3.5, "upper_mark_eV": -0.5}}, "shares_within_0.3_eV_of_the_valence_band_top_percent": {"Cl 3p": 86, "Pb 6s": 11, "Pb 6p": 2, "the rest": 1}, "shares_within_0.3_eV_of_the_conduction_band_bottom_percent": {"In 5s": 36, "Cl 3p": 26, "Pb 6p": 26, "Pb 6s": 1, "the rest": 10}, "shares_of_the_highest_filled_state_percent": {"Cl 3p": 90, "Pb 6s": 6, "Pb 6p": 2, "the rest": 1}, "shares_of_the_lowest_empty_state_percent": {"In 5s": 38, "Cl 3p": 25, "Pb 6p": 24, "Pb 6s": 1, "the rest": 13}}, "structure": {"cell": {"a": 6.484, "b": 6.702, "c": 8.591, "alpha": 86.9, "beta": 69.08, "gamma": 78.95}, "sites": [["Cs", "1a", 0, 0, 0], ["Pb", "2i", 0.3459, 0.4731, 0.2713], ["In", "1f", 0.5, 0, 0.5], ["Cl", "2i", 0.1395, 0.2575, 0.6233], ["Cl", "2i", 0.2648, 0.4613, 0.9738], ["Cl", "2i", 0.2844, 0.7211, 0.5994], ["Cl", "2i", 0.4172, 0.0371, 0.2282]], "relaxed_in": "r²SCAN+rVV10", "starting_structure": "a calculated one from the Alexandria database"}, "ground_state": {"method": "r²SCAN+rVV10", "program": "our DFT code", "energy_above_hull_meV_per_atom": 46, "magnetic_order": "none"}, "notes_on_the_results": {"notes": ["Part of Pb 6p lies far down, among the s bands, which pull its lower mark down to −14.0 eV, and can pull its centre too, which comes out at −3.93 eV, so neither is given as a value.", "Part of In 5p lies far down, among the s bands, which pull its lower mark down to −14.2 eV, and can pull its centre too, which comes out at −7.61 eV, so neither is given as a value.", "The highest energy at which Cs 5p holds most of the states is −5.96 eV, and the next band begins 0.90 eV above that."]}, "run_times": {"this_property": ["Our DFT code, r²SCAN+rVV10 single point with density of states (12 atoms, 60 k-points, 630-point k-mesh for the density of states): 24 s on 16 vCPUs (AMD EPYC)."]}}